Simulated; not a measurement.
{"formula": "Cu2MnIn", "space_group": "Fm-3m", "property": "relaxed structure and ground state", "method": {"name": "vdW-DF-cx", "program": "VASP 6.6.1", "in_general": "The crystal is relaxed with density functional theory in VASP, a plane-wave PAW code, using vdW-DF-cx, a nonlocal van der Waals functional, with spin. DFT starts from a learned potential's guess (PET-MAD or PET-OMat) where that lies near the starting structure, and from the starting structure too where the guess goes far. A few collinear magnetic orders are tried wherever a moment survives, and the relaxation keeps the starting symmetry unless such an order lowers it. All this is at 0 K, for perfectly ordered crystals, without zero-point energy, spin–orbit coupling or a Hubbard U. VASP gives the energies, forces and stresses, and our own optimiser moves the atoms and the cell, with the stress corrected for the finite cutoff.", "caveats": ["This functional's exchange is a GGA's, which makes a magnetic insulator's gap far too narrow, or closes it. In our test rev-vdW-DF2 gave NiCl₂ 1.0 eV, where HSE06 gave 4.2."]}, "notes": ["This functional's exchange is a GGA's, which makes a magnetic insulator's gap far too narrow, or closes it. In our test rev-vdW-DF2 gave NiCl₂ 1.0 eV, where HSE06 gave 4.2."], "values": {"volume_Å3_per_atom": 14.29, "density_g_per_cm3": 8.62, "formation_energy_eV_per_atom": 0.078, "band_gap_eV": 0.0, "magnetic_order": "ferromagnetic", "net_spin_moment_μB_per_formula_unit": 3.67, "largest_atomic_spin_moment_μB": 3.55}, "structure": {"cell": {"a": 6.115}, "sites": [["Cu", "8c", 0.25, 0.25, 0.25], ["Mn", "4a", 0, 0, 0], ["In", "4b", 0.5, 0.5, 0.5]], "relaxed_in": "vdW-DF-cx", "starting_structure": "a measured one from the Crystallography Open Database", "before_relaxation": {"space_group": "Fm-3m", "cell": {"a": 6.187}, "sites": [["Cu", "8c", 0.25, 0.25, 0.25], ["Mn", "4a", 0, 0, 0], ["In", "4b", 0.5, 0.5, 0.5]]}}, "measured": ["Measured at an unlisted temperature: a = 6.187 Å (Physica Status Solidi, Sectio A: Applied Research 3, 959, 1970; COD 1524976). The relaxed volume is 3.5% smaller."], "notes_on_the_results": {"notes": ["Relaxed Cu₂MnIn: space group Fm-3m, 4 atoms in the primitive cell, 14.29 Å³ per atom, 8.62 g/cm³", "Neighbours: Cu has 4 In at 2.65 Å, 4 Mn at 2.65 Å and 6 Cu at 3.06 Å. Mn has 8 Cu at 2.65 Å and 6 In at 3.06 Å. In has 8 Cu at 2.65 Å and 6 Mn at 3.06 Å.", "Formation energy: 0.078 eV per atom, from fcc Cu (space group Fm-3m), antiferromagnetic fcc Mn (space group Fm-3m, not its usual form) and tetragonal In (space group I4/mmm).", "Magnetism: ferromagnetic, with a net moment of 3.67 μB per formula unit (μ₀M = 0.748 T). The moments within atomic spheres, whose radii are about 0.4 of each atom's shortest bond and so grow with it, are Mn 3.55, In −0.04 μB.", "This is the lowest state found from five collinear starts. On the structure relaxed from parallel spins, rougher runs with fewer k-points give the states these energies in meV per Mn, by the share of Mn–Mn pairs that are opposed: parallel, 0; 1/3 at 4.33 Å and 1/3 at 6.12 Å, +46; 2/3 at 4.33 Å and none at 6.12 Å, +98; half at 4.33 Å and all at 6.12 Å, +160. With each relaxed and with the full k-points, the best other state of short period lies 71 meV per Mn higher. An order that turns over less often, as with two layers up and two down, or unevenly, as with one spin in four, lies closer to parallel spins, at +46 meV per Mn with the full k-points, but isn't counted as the best other state. The list leaves out further states, from +164 up.", "Band gap (vdW-DF-cx): none, so it is a metal. The density of states at the Fermi level, averaged over about 0.1 eV, is 0.35 per eV per atom. Its spin polarisation is 9%, in favour of the minority spin."]}, "run_times": {"this_calculation": ["VASP, vdW-DF-cx single point, 6 runs (spin-polarised): from 16 s (4 atoms, 5×5×5 k-mesh, light settings) to 2.8 min (8 atoms, 392 k-points) on 16 vCPUs, summing to 7.7 min.", "VASP, vdW-DF-cx single point, 3 runs (16 atoms, spin-polarised): from 2.9 min (128 k-points, light settings) to 4.1 min (196 k-points) on 32 vCPUs, summing to 11 min.", "The learned potential PET-OMat, finite-difference Hessian to precondition DFT's relaxation, 5 runs: from 5 s (4 atoms) to 9 s (8 atoms) on 4 vCPUs (AMD EPYC), summing to 31 s.", "VASP, vdW-DF-cx relaxation, 4 runs (spin-polarised): from 88 s (4 atoms, 7×7×7 k-mesh, 3 steps) to 13 min (8 atoms, 245 k-points, 10 steps) on 16 vCPUs, summing to 24 min.", "VASP, vdW-DF-cx relaxation (16 atoms, 100 k-points, spin-polarised, 5 steps): 13 min on 32 vCPUs (AMD EPYC).", "VASP, vdW-DF-cx single point with band energies (4 atoms, 12×12×12 k-mesh, bands at 72 k-points, spin-polarised): 73 s on 16 vCPUs (Intel Xeon).", "Together these used 22 vCPU-hours."]}}